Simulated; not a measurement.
{"formula": "LuCu5", "space_group": "F-43m", "property": "relaxed structure and formation energy", "method": {"name": "r²SCAN", "program": "our DFT code", "known_error": "On alloys and other crystals with few anions or none in our tests, it missed measured formation enthalpies by 0.05 eV per atom and volumes by 1.5% on average. Its competing phases and elements may have used one too. Put on one zero, their energies agreed within 0.13 meV per atom in nine of ten, but about one magnetic run in fifty ended in another state."}, "notes": ["A learned potential took the relaxation's first steps, and DFT finished it. No distortion of lower symmetry was looked for, except any that an order of spins or orbitals brings, so the crystal may be unstable against one.", "The hull is built from a list of measured and predicted phases of these elements, in the same method. Most of those were relaxed by a learned potential and then loosely by DFT, which in a few left the potential's cell as it was.", "In our tests the cohesive energies of 22 transition metals missed by 0.4 eV per atom on average, and a compound carries its elements' errors in proportion.", "The states at the Fermi level are averaged over about 0.1 eV.", "A label such as Cu1 counts that element's sites, in the structure's order.", "The formation energy is relative to hcp Lu (ferromagnetic in r²SCAN, unlike the real metal; the moments lower it by about 25 meV per atom) and fcc Cu."], "values": {"formation_energy_eV_per_atom": -0.186, "energy_above_hull_meV_per_atom": 0, "cohesive_energy_eV_per_atom": 4.15, "band_gap_eV": 0.0, "states_at_fermi_level_per_eV_per_atom": 0.54, "unenhanced_sommerfeld_coefficient_mJ_per_K2_per_mol_of_atoms": 1.28, "density_g_per_cm3": 9.94, "volume_Å3_per_atom": 13.72, "magnetic_order": "none", "dimensions_of_bonding": 3, "is_polar": false, "nearest_neighbours_Å": {"Cu–Cu": 2.42, "Lu–Cu": 2.86}, "neighbours": {"Lu": "16 Cu (12 at 2.86 and 4 at 2.99 Å)", "Cu1": "12 Cu at 2.86 Å and 4 Lu at 2.99 Å", "Cu2": "9 Cu (3 at 2.42, 3 at 2.46 and 3 at 2.86 Å) and 3 Lu at 2.86 Å [icosahedron]"}, "lowest_mixture_of_other_formulas": [{"formula": "LuCu4", "space_group": "C2/m", "share_of_atoms": 0.833, "formation_energy_eV_per_atom": -0.222, "structure_is_by_analogy": true}, {"formula": "Cu", "share_of_atoms": 0.167}], "energy_above_that_mixture_meV_per_atom": -1}, "measured": ["Measured at an unlisted temperature: a = 6.970 Å (Iandelli and Palenzona, Journal of the Less-Common Metals 25, 333, 1971; COD 1524585). The relaxed volume is 2.7% smaller. Only the cell is compared, since that entry's coordinates are uncertain.", "The measured enthalpy of formation is −0.195 ± 0.02 eV per atom, by direct synthesis calorimetry, taken here to be of the form with space group F-43m (quoted by Djenane et al., Advances in Modelling and Analysis A, 2018).", "A measured enthalpy of formation is usually for about 298 K, and from the elements in their standard states. It includes zero-point motion and the heat that the compound and its elements take up from 0 K, which a calculated formation energy leaves out.", "Measured: formation enthalpy -113 kJ/mol (give or take 0.02, by direct synthesis calorimetry).", "Measured: formation enthalpy -112.8 kJ/mol (powder, direct synthesis calorimetry).", "Measured: formation enthalpy -113 kJ/mol, or -0.195 eV per atom (give or take 0.02, by direct synthesis calorimetry)."], "structure": {"cell": {"a": 6.906}, "sites": [["Lu", "4a", 0, 0, 0], ["Cu", "4c", 0.25, 0.25, 0.25], ["Cu", "16e", 0.624, 0.624, 0.624]], "relaxed_in": "r²SCAN", "before_relaxation": {"source": "a calculated one from the Materials Project", "space_group": "F-43m", "cell": {"a": 6.891}, "sites": [["Lu", "4a", 0, 0, 0], ["Cu", "4c", 0.25, 0.25, 0.25], ["Cu", "16e", 0.6242, 0.6242, 0.6242]]}}, "notes_on_the_results": {"notes": ["An estimate puts this formula's other structure higher. It rests on a stored DFT result in VASP's r²SCAN, shifted by a fit to the scale of our DFT code's r²SCAN. Only the shift depends on a structure that a learned potential relaxed. The nearest is in space group P6/mmm, and is estimated to lie about 5 meV per atom higher.", "The relaxed crystal is itself among the listed phases, one from the Materials Project, and the Materials Project or the COD lists a sample in its space group.", "No lower state came from starting with parallel spins. The first, coarse run had moments, which died in the relaxation."]}, "run_times": {"relaxation_and_ground_state": ["Our DFT code, r²SCAN single point, 5 runs (6 atoms): from 6 s (7×7×7 k-mesh, light settings) to 9 s (10×10×10 k-mesh) on 4 vCPUs (AMD EPYC), summing to 36 s.", "Our DFT code, r²SCAN relaxation, 2 runs (6 atoms, 8×8×8 k-mesh, spin-polarised, 4 steps): 21 s each on 4 vCPUs (AMD EPYC).", "Our DFT code, r²SCAN single point with band energies (6 atoms, 8×8×8 k-mesh, bands at 108 k-points): 16 s on 4 vCPUs (AMD EPYC).", "Together these used 6.3 vCPU-minutes."]}}